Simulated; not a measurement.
{"formula": "P11H3", "space_group": "Cm", "property": "spin–orbit splittings at the band edges", "method": {"name": "r²SCAN with spin–orbit coupling", "program": "dft", "known_error": "In our tests on 11 semiconductors with no atom heavier than tellurium, r²SCAN's split-off energies were typically 5% under the measured ones (in Carrier and Wei, arXiv:cond-mat/0403409), while its gaps are usually too narrow, and its spin splittings have had only one test against measurement (Sakano et al., arXiv:1205.3005)."}, "notes": ["The bands, and so the gap, were made self-consistent with spin–orbit coupling, with no atom moved.", "Coordinates of k are in the reciprocal axes of the conventional cell.", "The remaining notes are on the crystal's structure and ground state.", "The gap in r²SCAN+rVV10 is typically 20 to 30% too narrow, by our tests."], "values": {"r²SCAN_gap_without_the_coupling_eV": 1.55, "r²SCAN_gap_with_the_coupling_eV": 1.55, "valence_top_at": "near k = (0.17, 0, −0.23)", "conduction_bottom_at": "near k = (0.04, 0, −0.25)", "valence_spin_splitting_meV": 1, "conduction_spin_splitting_meV": 0}, "structure": {"cell": {"a": 12.483, "b": 7.332, "c": 6.699, "beta": 119.3}, "sites": [["P", "2a", 0, 0, 0], ["P", "2a", 0.3087, 0, 0.9541], ["P", "2a", 0.6157, 0, 0.5569], ["P", "4b", 0.0386, 0.2564, 0.6341], ["P", "4b", 0.0916, 0.2604, 0.006], ["P", "4b", 0.2914, 0.238, 0.1355], ["P", "4b", 0.3463, 0.1556, 0.4888], ["H", "2a", 0.0368, 0, 0.2375], ["H", "2a", 0.4393, 0, 0.0796], ["H", "2a", 0.7366, 0, 0.7492]], "relaxed_in": "r²SCAN+rVV10", "starting_structure": "a calculated one from the Open Quantum Materials Database"}, "ground_state": {"method": "r²SCAN+rVV10", "program": "dft", "energy_above_hull_meV_per_atom": 35, "magnetic_order": "none"}, "notes_on_the_results": {"notes": ["Without the coupling, neither edge is a threefold level that lies clear of the other bands, so no split-off energy is given.", "Spins at the valence edge: the band's two branches lie 1.5 meV apart. The edge is a valley away from the k-points at which time reversal makes them meet, so it has no linear coefficient.", "Spins at the conduction edge: the band's two branches lie within 1 meV of each other. The edge is a valley away from the k-points at which time reversal makes them meet, so it has no linear coefficient."]}, "run_times": {"this_property": ["r²SCAN single point, 2 runs (14 atoms): 7 s (48 k-points) and 17 s (150 k-points) on 4 vCPUs (Intel Xeon).", "r²SCAN single point with band energies, 2 runs (14 atoms, 48 k-points): 6 s (bands at 80 k-points) and 10 s (bands at 51 k-points) on 16 vCPUs (Intel Xeon).", "r²SCAN single point with band energies (14 atoms, 48 k-points, bands at 35 k-points): 16 s on 4 vCPUs (Intel Xeon).", "r²SCAN+SOC single point with band energies (14 atoms, 48 k-points, with a search for the band edges over many further k-points): 33 s on 16 vCPUs (Intel Xeon).", "Together these used 16 vCPU-minutes."]}}